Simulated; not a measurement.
{"conductor": "Mo (bcc)", "boundary": "Σ5 (310)[001] symmetric tilt boundary", "disorientation_deg": 36.9, "guest": "S", "series": ["The resistance that guests add to the Σ5 (310)[001] symmetric tilt boundary of Mo (bcc)", "The resistance that S adds to conductors' grain boundaries"], "method": "Landauer transmission at zero bias between two semi-infinite perfect crystals, from plane-wave PAW DFT in our DFT code, in r²SCAN, PBEsol and LAK (the meta-GGA of Lebeda, Aschebrock and Kümmel), all on one structure. The junction's potential comes from a slab of 50 atoms, with about 15 Å or more of each crystal, k-points that span 38 Å or more, a Gaussian smearing of 0.1 eV and no search for lower electronic states. Each crystal's potential comes from a bulk run of its own. The plane waves fade out smoothly around 450 eV in r²SCAN, 300 eV in PBEsol and 570 eV in LAK. The conductance per area, G, is averaged over the electrons' energies at 300 K, with the atoms at rest, and is summed over 1,768 inequivalent k-points in r²SCAN, which the program refined. With G₁ and G₂ the perfect crystals' ballistic conductances, the specific resistance is 1/G − (1/G₁ + 1/G₂)/2, a formula that takes the arriving electrons' directions to be randomised. 1 fΩ m² is 10⁻¹⁵ Ω m². Those sizes and methods are of the cell with 6.37 guests per nm². The clean boundary has the same cutoffs, in its own repeat.", "structure_found_by": "The clean boundary is flat, ordered and at 0 K. 1,734 trials on interatomic potentials, ranked by the learned potential PET-MAD, proposed its forms. r²SCAN relaxed the best in a periodic bicrystal, whose boundaries are about 13 Å apart, and this is the lowest that ended soundly, or the simplest that ties with it. It was then set between two perfect crystals at r²SCAN's lattice, which were held at the offset of that bicrystal's grains, and r²SCAN relaxed the 19 Å between them again, in a slab with about 7 Å or more of each. At 1.27 guests per nm², a learned potential proposed the guest's sites, r²SCAN relaxed 6 of them, and the lowest sound one was taken. Each denser cell starts from that site in a smaller repeat, with no new search, so it needn't be the lowest form at its coverage, and whether it would form wasn't calculated. Every cell was relaxed as a bicrystal with guests at one of its two boundaries, whose grains could part and slide, and then between perfect crystals as the clean one was. The guests are an ordered array, and not a random one. The dilute guest had no moment over 0.1 μB, so no cell has spin.", "tests": "On 15 ordered grain boundaries in 11 conductors, 25 Å of each crystal in the slab changed the resistance by at most 0.5%. Relaxing a region about 10 Å thicker around each of those boundaries changed its resistance by at most 2%. As a second code, SIESTA with TBtrans repeated 200 of our smaller ordered boundaries in PBEsol, on the same structures and by the same formula. Of those, 95 had a guest, and 183 were drawn at random. It gave no result on 2 more. Our DFT code's whole resistance differed from SIESTA's by a median 1.3%, and by at most 20%. In seven null tests, in which the guest was the host's own atom in a shaken supercell, the resistance came within 1.5% of the clean boundary's, and our margin for a real change is twice that. Without the refined run, what the guests add in the main method moved by a median 0.2% of the clean boundary's resistance, and by at most 3%, in 51 cells of 19 cases. A null test at copper's coherent twin was then 3.6% off, so without that run the margin is 7% at a boundary that reflects under a tenth.", "lab_check": "We found no usable measurement of what a known amount of an impurity adds to a boundary's resistance. On elemental metals' clean boundaries this method missed its lab check, as in earlier studies, since real polycrystals resisted up to several times as much.", "the_dilute_site": {"about": "In r²SCAN, PBEsol and RPBE, on r²SCAN's structures, scaled to each method's lattice, at a fixed length and at 0 K. A negative energy favours the boundary over the guest's lowest site in the bulk. In 20 tests, twice the area moved such an energy by about 0.04 eV on average (3 to 6% of the mean size), and by 0.2 eV at most. The lab check above isn't of these energies.", "sort": "an added atom", "distance_from_the_boundary's_plane_A": 0.0, "segregation_energy_eV": {"r²SCAN": -2.25, "PBEsol": -2.05, "RPBE": -2.01}}, "by_coverage": [{"guests_per_nm2": 1.27, "guests'_spacing_along_their_rows_and_between_those_A": [9.3, 8.4], "doubts": ["Some of these results are doubtful; see the notes after them."], "results": {"r²SCAN": {"specific_resistance_fOhm_m2": 0.781, "conductance_per_fOhm_m2": 0.6264, "perfect_crystal's_ballistic_conductance_per_fOhm_m2": 1.23, "percent_of_channels_reflected": 48.9, "program's_estimate_of_the_k_sum's_error_in_the_conductance_percent": 0.8}, "PBEsol": {"specific_resistance_fOhm_m2": 0.749, "conductance_per_fOhm_m2": 0.6496, "perfect_crystal's_ballistic_conductance_per_fOhm_m2": 1.27, "percent_of_channels_reflected": 48.7, "program's_estimate_of_the_k_sum's_error_in_the_conductance_percent": 0.8}, "LAK": {"specific_resistance_fOhm_m2": 0.818, "conductance_per_fOhm_m2": 0.601, "perfect_crystal's_ballistic_conductance_per_fOhm_m2": 1.18, "percent_of_channels_reflected": 49.2, "program's_estimate_of_the_k_sum's_error_in_the_conductance_percent": 0.8}}, "clean_boundary's_specific_resistance_fOhm_m2": {"r²SCAN": 0.668, "PBEsol": 0.638, "LAK": 0.703}, "added_resistance_fOhm_m2": {"r²SCAN": 0.113, "PBEsol": 0.111, "LAK": 0.115}, "added_as_percent_of_the_clean": {"r²SCAN": 17, "PBEsol": 17, "LAK": 16}, "agreement": "All 3 methods with a value have it raise the resistance, by 16% to 17%.", "in_r²SCAN": {"guest's_neighbours_within_1.25_times_its_shortest_bonds_A": {"Mo": [2.35, 2.35, 2.42, 2.42, 2.42, 2.42, 2.56, 2.56]}, "widening_over_the_clean_boundary_A": 0.12, "grains'_slide_from_the_start_A": 0.14, "largest_change_in_a_distance_under_3.5_A_from_the_start_A": 0.07, "guest's_Bader_charge_e": -1.33}, "notes_on_the_results": {"doubts": ["In r²SCAN and PBEsol and LAK this cell or the clean one lacks the second, refined self-consistent run, so their difference is less sure."]}}, {"guests_per_nm2": 3.19, "guests'_spacing_along_their_rows_and_between_those_A": [5.2, 6.0], "doubts": ["Some of these results are doubtful; see the notes after them."], "results": {"r²SCAN": {"specific_resistance_fOhm_m2": 0.918, "conductance_per_fOhm_m2": 0.5771, "perfect_crystal's_ballistic_conductance_per_fOhm_m2": 1.23, "percent_of_channels_reflected": 53.0, "program's_estimate_of_the_k_sum's_error_in_the_conductance_percent": 0.7}, "PBEsol": {"specific_resistance_fOhm_m2": 0.876, "conductance_per_fOhm_m2": 0.6004, "perfect_crystal's_ballistic_conductance_per_fOhm_m2": 1.27, "percent_of_channels_reflected": 52.6, "program's_estimate_of_the_k_sum's_error_in_the_conductance_percent": 0.8}, "LAK": {"specific_resistance_fOhm_m2": 0.977, "conductance_per_fOhm_m2": 0.549, "perfect_crystal's_ballistic_conductance_per_fOhm_m2": 1.18, "percent_of_channels_reflected": 53.6, "program's_estimate_of_the_k_sum's_error_in_the_conductance_percent": 0.7}}, "clean_boundary's_specific_resistance_fOhm_m2": {"r²SCAN": 0.668, "PBEsol": 0.638, "LAK": 0.703}, "added_resistance_fOhm_m2": {"r²SCAN": 0.25, "PBEsol": 0.238, "LAK": 0.273}, "added_as_percent_of_the_clean": {"r²SCAN": 37, "PBEsol": 37, "LAK": 39}, "agreement": "All 3 methods with a value have it raise the resistance, by 37% to 39%.", "in_r²SCAN": {"guest's_neighbours_within_1.25_times_its_shortest_bonds_A": {"Mo": [2.39, 2.41, 2.41, 2.43, 2.43, 2.48, 2.48, 2.49]}, "widening_over_the_clean_boundary_A": 0.3, "grains'_slide_from_the_start_A": 0.67, "largest_change_in_a_distance_under_3.5_A_from_the_start_A": 0.39, "guest's_Bader_charge_e": -1.35}, "notes_on_the_results": {"doubts": ["From its start at the searched site the grains slid by 0.7 Å, and neighbours' distances changed by up to 0.4 Å. So the boundary has changed its form, and the added resistance includes that.", "In r²SCAN and PBEsol and LAK this cell or the clean one lacks the second, refined self-consistent run, so their difference is less sure."]}}, {"guests_per_nm2": 6.37, "guests'_spacing_along_their_rows_and_between_those_A": [3.2, 5.0], "doubts": ["Some of these results are doubtful; see the notes after them."], "results": {"r²SCAN": {"specific_resistance_fOhm_m2": 1.42, "conductance_per_fOhm_m2": 0.4472, "perfect_crystal's_ballistic_conductance_per_fOhm_m2": 1.23, "percent_of_channels_reflected": 63.6, "program's_estimate_of_the_k_sum's_error_in_the_conductance_percent": 0.8}, "PBEsol": {"specific_resistance_fOhm_m2": 1.35, "conductance_per_fOhm_m2": 0.468, "perfect_crystal's_ballistic_conductance_per_fOhm_m2": 1.27, "percent_of_channels_reflected": 63.0, "program's_estimate_of_the_k_sum's_error_in_the_conductance_percent": 0.8}, "LAK": {"specific_resistance_fOhm_m2": 1.51, "conductance_per_fOhm_m2": 0.4253, "perfect_crystal's_ballistic_conductance_per_fOhm_m2": 1.18, "percent_of_channels_reflected": 64.1, "program's_estimate_of_the_k_sum's_error_in_the_conductance_percent": 0.8}}, "clean_boundary's_specific_resistance_fOhm_m2": {"r²SCAN": 0.668, "PBEsol": 0.638, "LAK": 0.703}, "added_resistance_fOhm_m2": {"r²SCAN": 0.754, "PBEsol": 0.709, "LAK": 0.804}, "added_as_percent_of_the_clean": {"r²SCAN": 113, "PBEsol": 111, "LAK": 114}, "agreement": "All 3 methods with a value have it raise the resistance, by 111% to 114%.", "in_r²SCAN": {"guest's_neighbours_within_1.25_times_its_shortest_bonds_A": {"Mo": [2.37, 2.38, 2.38, 2.5, 2.5, 2.58, 2.58, 2.76]}, "widening_over_the_clean_boundary_A": 0.54, "grains'_slide_from_the_start_A": 0.8, "largest_change_in_a_distance_under_3.5_A_from_the_start_A": 0.57, "guest's_Bader_charge_e": -1.19}, "notes_on_the_results": {"doubts": ["From its start at the searched site the grains slid by 0.8 Å, and neighbours' distances changed by up to 0.6 Å. So the boundary has changed its form, and the added resistance includes that.", "In r²SCAN and PBEsol and LAK this cell or the clean one lacks the second, refined self-consistent run, so their difference is less sure."]}}], "the_boundary": {"about": "In r²SCAN, for the clean boundary in the periodic bicrystal. A bond joins atoms within 3.8 Å. An atom is disturbed if its neighbours lie, as a root mean square, over a tenth of the shortest bond from their places in either grain.", "lattice_constants_A": [3.151, 3.151, 3.151], "energy_J_m2": 1.835, "excess_volume_A3_per_A2": 0.24, "repeat's_area_A2": 15.7, "the_boundary's_plane_is": "no mirror or glide plane", "disturbed_atoms_per_nm2": 31.9, "net_bonds_missing_per_nm2": 12.7, "shortest_distances_A": {"bicrystal": {"Mo–Mo": 2.53}, "bulk": {"Mo–Mo": 2.73}}}, "structure_at_6.37_guests_per_nm2": {"guest's_place_among_the_atoms_between_counted_from_0": 10, "repeat_in_the_plane_A": [[3.1508, 0.0, 0.0], [1.5754, 4.9818, 0.0]], "lower_crystal": {"fills_the_heights_below_A": 3.614, "vectors_A": [[3.1508, 0.0, 0.0], [-1.5754, 4.9818, 0.0], [-1.5754, 1.9927, 0.9964]], "atoms_A": [["Mo", 1.242, 3.499, 7.101]]}, "atoms_between_A": [["Mo", 1.242, 2.504, 4.107], ["Mo", 2.818, 4.494, 5.112], ["Mo", 2.818, 1.508, 6.109], ["Mo", 1.242, 3.505, 7.103], ["Mo", 1.242, 0.514, 8.096], ["Mo", 2.817, 2.511, 9.106], ["Mo", 4.393, 4.507, 10.075], ["Mo", 1.242, 1.424, 11.047], ["Mo", 2.818, 3.487, 12.082], ["Mo", 2.817, 0.61, 13.197], ["S", 1.242, 2.517, 13.585], ["Mo", 2.817, 4.054, 14.937], ["Mo", 1.242, 1.93, 15.886], ["Mo", 4.393, 4.972, 16.846], ["Mo", 2.818, 2.96, 17.855], ["Mo", 1.242, 0.972, 18.85], ["Mo", 4.393, 3.967, 19.837], ["Mo", 2.818, 1.973, 20.836], ["Mo", 2.818, 4.959, 21.831], ["Mo", 1.243, 2.969, 22.839]], "upper_crystal": {"fills_the_heights_above_A": 23.331, "vectors_A": [[-3.1508, 0.0, 0.0], [1.5754, -4.9818, 0.0], [1.5754, -1.9927, 0.9964]], "atoms_A": [["Mo", 1.243, 3.966, 19.843]]}}, "run_times": ["r²SCAN relaxation between two leads, in our DFT code, 2 runs (33 to 34 atoms): 31 to 81 s each on 16 vCPUs (AMD EPYC).", "r²SCAN relaxation of a bicrystal and its third vector, in our DFT code (131 atoms): 155 s on 32 vCPUs (AMD EPYC).", "r²SCAN relaxation of a bicrystal and its third vector, in our DFT code (130 atoms): 11 s on one H200.", "r²SCAN relaxation between two leads, in our DFT code, 2 runs (67 to 166 atoms): 124 to 196 s each on 32 vCPUs (AMD EPYC, Intel Xeon).", "r²SCAN transmission in our DFT code, 2 runs (99 to 246 atoms): 1,391 to 4,968 s each on 32 vCPUs (Intel Xeon).", "PBEsol transmission in our DFT code, 2 runs (99 to 246 atoms): 2,554 to 14,845 s each on 32 vCPUs (Intel Xeon).", "LAK transmission in our DFT code, 2 runs (99 to 246 atoms): 3,654 to 21,568 s each on 32 vCPUs (Intel Xeon).", "r²SCAN transmission in our DFT code, 2 runs (49 to 50 atoms): 608 to 1,163 s each on 16 vCPUs (AMD EPYC).", "PBEsol transmission in our DFT code, 2 runs (49 to 50 atoms): 558 to 702 s each on 16 vCPUs (AMD EPYC).", "LAK transmission in our DFT code, 2 runs (49 to 50 atoms): 961 s each on 16 vCPUs (AMD EPYC).", "r²SCAN relaxation of a bicrystal and its third vector, in our DFT code, 4 runs (26 to 53 atoms): 18 to 99 s each on 16 vCPUs (AMD EPYC)."]}